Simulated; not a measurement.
{"formula": "CsGdSe2", "space_group": "R-3m", "property": "refractive index and optical absorption", "method": {"name": "r²SCAN+rVV10 by independent particles, moved to HSE06's gap, without excitons, local fields, phonons or spin–orbit coupling", "program": "dft", "known_error": "We have no test on magnets, and in our tests on 54 other crystals with direct gaps over 1.2 eV, it missed the refractive index measured below the gap by 3% on average."}, "notes": ["In a magnet one shift for all transitions is crude, and those within an ion's own shell, which colour many such crystals, are missing. r²SCAN+rVV10 misplaces the f levels of Gd, so the transitions from or to them are unreliable.", "The onsets share the error of HSE06's gap. In our tests on 150 semiconductors to which it gave 1 to 4 eV, HSE06 missed the measured gap by 0.3 eV on average, and was up to about 1 eV too narrow in ionic ones.", "The remaining notes are on the crystal's structure and ground state.", "The gap in r²SCAN+rVV10 is typically 20 to 30% too narrow, by our tests.", "r²SCAN+rVV10 can choose the wrong magnetic order, or give one to a crystal that really has none."], "caution": "Some of these results are doubtful; see the notes after them.", "values": {"refractive_index_at_long_wavelengths": 2.3, "electronic_permittivity": 5.28, "refractive_index_at_589_nm": 2.45, "refractive_index_at_589_nm_by_polarisation": {"across c": 2.49, "along c": 2.37}, "birefringence_at_long_wavelengths": 0.082, "birefringence_at_589_nm": 0.123, "abbe_number": null, "onset_of_direct_absorption_at_1_per_μm_eV": 3.12, "onset_above_band_gap_eV": 0.5, "onset_of_direct_absorption_at_10_per_μm_eV": 3.29, "direct_absorption_at_589_nm_per_μm": 0, "efficiency_of_an_ideal_solar_cell_0.5_μm_thick_by_direct_absorption_percent": 4.2}, "structure": {"cell": {"a": 4.256, "c": 24.956}, "sites": [["Cs", "3a", 0, 0, 0], ["Gd", "3b", 0, 0, 0.5], ["Se", "6c", 0, 0, 0.2294]], "relaxed_in": "r²SCAN+rVV10", "starting_structure": "a calculated one from the Alexandria database"}, "ground_state": {"method": "r²SCAN+rVV10", "program": "dft", "energy_above_hull_meV_per_atom": 0, "magnetic_order": "antiferromagnetic"}, "notes_on_the_results": {"notes": ["Every transition is moved up by 0.47 eV, which makes the least direct gap 2.72 eV, as in HSE06. The band gap in HSE06 is 2.62 eV, and without phonons nothing is absorbed between the two.", "The transition across r²SCAN+rVV10's least direct gap is weak: its Kane energy 2|p|²/m is 0.19 eV, as a mean over polarisations (0.28 across c and 0.01 along c). That is summed over the 2 transitions within about 0.03 eV of the lowest. The first transition at that point whose mean Kane energy is 1 eV or more lies 0.53 eV higher.", "Direct absorption that is under 1 per μm, but can still matter in a thick piece, begins at the least direct gap of 2.72 eV.", "Some polarisation reaches 1 per μm at 2.88 eV, and at 3.25 eV all of them do, a spread of 0.36 eV. By axis, it is first reached at 3.06 eV across c and 3.19 eV along c.", "Up to 10 eV, the mean ε₂, smoothed by 0.1 eV, has peaks of 6.2 at 4.1 eV and 8.2 at 7.0 eV.", "The mean index rises by 0.1505 from 656 to 486 nm, for an Abbe number of 9.7, which doesn't count, since the crystal absorbs at or near those wavelengths.", "Sunlight (AM1.5G) offers 4.8 mA/cm² above the band gap of 2.62 eV, of which a film 500 nm thick on a mirror, with no reflection at its front, absorbs 2.0 by direct transitions. With only the radiative loss of a perfect absorber with that gap, a film's efficiency would be 4.2%.", "The order of its spins splits polarisations that the given structure makes alike, so the spread of the onsets is unsure, and the birefringence may owe something to that order."]}, "run_times": {"this_property": ["HSE06 single point with band energies (8 atoms, 30 k-points, bands at 5 k-points, spin-polarised): 33 s on 16 vCPUs (AMD EPYC).", "PBEsol+U single point (8 atoms, 10 k-points, spin-polarised): 7 s on 4 vCPUs (Intel Xeon).", "HSE06 single point (8 atoms, 30 k-points, spin-polarised): 20 s on 16 vCPUs (AMD EPYC).", "r²SCAN+rVV10 single point with independent-particle optics (8 atoms, 196 k-points, 129 bands, k·p interpolation between the k-points, spin-polarised): 63 s on 16 vCPUs (AMD EPYC).", "r²SCAN+rVV10 single point with independent-particle optics (8 atoms, 196 k-points, 1 k-point for the optics, 41 empty bands, spin-polarised): 36 s on 16 vCPUs (AMD EPYC).", "Together these used 41 vCPU-minutes."]}}